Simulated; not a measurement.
{"formula": "Ag2TiV2S6", "space_group": "C2/m", "property": "magnetic ordering temperature, exchange couplings and magnons", "method": {"name": "r²SCAN fit to collinear orders' energies, with a classical Monte Carlo", "program": "The DFT code and UppASD 6.0.2", "known_error": "On insulators in our tests, it came within a quarter of the measured ordering temperature for 8 of 17, and was mostly too high."}, "notes": ["These values belong to the calculated collinear order, which may well not be the real one, and another order would have others.", "The couplings are from the energies of collinear orders, with the relaxed crystal held. 14 runs were made, in cells of up to 22 atoms. The k-meshes have 40 to 80 points.", "The Curie–Weiss temperature is much rougher than an ordering temperature, and can have the wrong sign where couplings compete.", "A coupling's neighbours are the number of such pairs that an atom of its first site has, on average.", "With the same couplings, quantum spins S would have mean-field and Curie–Weiss temperatures (S + 1)/S times as large as these classical ones.", "The remaining notes are on the crystal's structure and ground state.", "r²SCAN can choose the wrong magnetic order, or give one to a crystal that really has none."], "caution": "Some of these results are doubtful; see the notes after them.", "values": {"neel_temperature_K": 161, "mean_field_temperature_K": 730, "curie_weiss_temperature_K": 730, "model_keeps_the_order": true, "magnon_bandwidth_meV": 329, "mean_spins_with_what_they_induce_μB": {"V": 2.0}, "chief_couplings": [{"pair": "V–V", "distance_Å": 3.04, "neighbours": 1, "J_meV": 133.1}, {"pair": "V–V", "distance_Å": 3.67, "neighbours": 2, "J_meV": 1.5}, {"pair": "V–V", "distance_Å": 5.96, "neighbours": 2, "J_meV": 10.5}, {"pair": "V–V", "distance_Å": 5.98, "neighbours": 4, "J_meV": 2.3}, {"pair": "V–V", "distance_Å": 6.69, "neighbours": 2, "J_meV": 11.2}]}, "structure": {"cell": {"a": 5.962, "b": 10.366, "c": 7.659, "beta": 105.99}, "sites": [["Ag", "4g", 0, 0.1748, 0], ["Ti", "2c", 0, 0, 0.5], ["V", "4h", 0, 0.3536, 0.5], ["S", "4i", 0.403, 0, 0.6985], ["S", "8j", 0.0985, 0.1714, 0.3198]], "relaxed_in": "r²SCAN", "starting_structure": "a calculated one from the Alexandria database"}, "ground_state": {"method": "r²SCAN", "program": "dft", "energy_above_hull_meV_per_atom": 20, "magnetic_order": "antiferromagnetic", "kind_of_order_is_decided_in_this_method": false}, "notes_on_the_results": {"notes": ["They are fitted to E = −Σ J e·e over pairs of unit vectors, so a positive J favours parallel spins. There are 6 couplings, out to 7.7 Å, which take in those of longer bonds. Of the couplings, 1 is too small to tell from none, and taken as none. The fit has no separate term for one bond within that reach, at 7.33 Å, so its coupling is either missing or taken in by others. The fit misses the energies by 0.56 meV per spin, where those energies span 170 meV per spin.", "All of one atom's couplings add up to: V +189 meV.", "In the model this order is stable against every small turn, so no spiral, canting or other order lies lower.", "In one direction its order has next to no stiffness, since its layers or chains are hardly coupled or since couplings cancel, and a lone layer or chain of such spins never quite orders. So the Monte Carlo's figure is only an estimate: the temperature at which the order spreads across the finite sample that was simulated, or across one of its layers. Whether and where the real crystal orders would depend on its anisotropy and on quantum fluctuations, which are left out.", "The magnons are from linear spin-wave theory without anisotropy, and a softer mode lies below the long waves, so no speed is given for them.", "The remaining notes are on the crystal's structure and ground state.", "The magnetic order is undecided, since the lowest states are too close to rank with confidence.", "Calculated moments can open a gap as narrow as this crystal's in one that is really a metal, as r²SCAN's do in TaSe₂, though a real gap may also be wider."]}, "run_times": {"this_property": ["r²SCAN single point, 12 runs (22 atoms, spin-polarised): from 11 s (40 k-points) to 37 s (60 k-points) on 16 vCPUs (AMD EPYC), summing to 3.6 min.", "r²SCAN single point, 2 runs (11 atoms, 80 k-points, spin-polarised): 18 to 48 s each on 4 vCPUs (AMD EPYC).", "UppASD, classical Heisenberg Monte Carlo temperature scan with the model's ground state and spin waves (4 spins and 22 couplings per cell, supercells of some thousands of spins): 61 s on 16 vCPUs (AMD EPYC).", "Together these used 79 vCPU-minutes."]}}